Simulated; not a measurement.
{"conductor": "NiSi2 (fluorite)", "fault": "antiphase boundary on (0 0 1), with the vector 1/2[1 0 0]", "series": ["Planar faults in NiSi2 (fluorite)", "The antiphase boundary on (0 0 1), with the vector 1/2[1 0 0], in fluorite conductors"], "method_of_the_energies": "Plane-wave PAW DFT in our DFT code, at 0 K, without vibrations or spin–orbit coupling. The periodic cell has 39 atoms, and two faults about 17 Å apart, which an inversion makes alike. r²SCAN relaxed its atoms (to 0.015 eV/Å, on a coarser mesh, and without the program's test for saddles) and its third vector. The energies are single points on a mesh of 812 k-points in the whole zone, in 2 layers along the normal, with a Gaussian smearing of 0.15 eV extrapolated to none, and with the search for lower electronic states on. Those in PBEsol and RPBE are on r²SCAN's structures, scaled evenly to each method's own bulk volume. The plane waves fade out smoothly around 480 eV in r²SCAN, 450 eV in PBEsol and 450 eV in RPBE. The fault's energy is the excess over the perfect crystal, on the same k-points in the plane, so that much of their error cancels.", "method_of_the_resistance": "Landauer transmission at zero bias between two semi-infinite perfect crystals, from plane-wave PAW DFT in our DFT code, in r²SCAN, PBEsol and LAK (the meta-GGA of Lebeda, Aschebrock and Kümmel), all on one structure. The junction's potential comes from a slab of 54 atoms, with about 15 Å or more of each crystal, k-points that span 38 Å or more, a Gaussian smearing of 0.1 eV and no search for lower electronic states. The program then solved that slab again with Fermi–Dirac occupations at 300 K, on k-points that it chose for an error of 2% in the resistance (1444 inequivalent ones in r²SCAN, where the table of runs counts the first run's). Each crystal's potential comes from a bulk run of its own. The plane waves fade out smoothly around 480 eV in r²SCAN, 360 eV in PBEsol and 570 eV in LAK. The conductance per area, G, is averaged over the electrons' energies at 300 K, with the atoms at rest, and is summed over 2,363 inequivalent k-points in r²SCAN, which the program refined. With G₁ and G₂ the perfect crystals' ballistic conductances, the specific resistance is 1/G − (1/G₁ + 1/G₂)/2, a formula that takes the arriving electrons' directions to be randomised. 1 fΩ m² is 10⁻¹⁵ Ω m². The junction is one fault of the periodic cell, cut midway to the next on each side, and not relaxed again.", "structure_found_by": "The crystal above a plane was moved by the vector. r²SCAN relaxed that from a shaken start, in its smallest repeat. So it's the sharp fault, with no search for a wider or rebuilt one.", "tests": "For four faults in Cu, Ru and NiAl, a cell about 1.5 times as long, on finer meshes, changed the energy by under 1% and the resistance by under 3%. On 15 ordered grain boundaries in 11 conductors, 25 Å of each crystal in the slab changed the resistance by at most 0.5%. As a second code, SIESTA with TBtrans repeated 21 of our smaller general boundaries and faults in PBEsol, on the same structures and by the same formula. Of those, 9 had guests, and all were drawn at random. Our DFT code's whole resistance differed from SIESTA's by a median 0.9%, and by at most 19%.", "lab_check": "We found no usable measurement of the resistance of a boundary or fault in such a compound. On elemental metals' clean boundaries this method missed its lab check, as in earlier studies, since real polycrystals resisted up to several times as much. These energies haven't been compared with measurements.", "geometry": {"r²SCAN_lattice_constants_A": [5.386, 5.386, 5.386], "further_slide_as_it_relaxed_A": 0.0}, "energy_J_m2": {"r²SCAN": 1.141, "PBEsol": 1.009, "RPBE": 0.918}, "resistance": {"r²SCAN": {"specific_resistance_fOhm_m2": 0.689, "conductance_per_fOhm_m2": 0.3772, "perfect_crystal's_ballistic_conductance_per_fOhm_m2": 0.51, "percent_of_channels_reflected": 26.0, "program's_estimate_of_the_k_sum's_error_in_the_conductance_percent": 1.0}, "PBEsol": {"specific_resistance_fOhm_m2": 0.61, "conductance_per_fOhm_m2": 0.4082, "perfect_crystal's_ballistic_conductance_per_fOhm_m2": 0.543, "percent_of_channels_reflected": 24.9, "program's_estimate_of_the_k_sum's_error_in_the_conductance_percent": 0.9}, "LAK": {"specific_resistance_fOhm_m2": 0.729, "conductance_per_fOhm_m2": 0.3624, "perfect_crystal's_ballistic_conductance_per_fOhm_m2": 0.493, "percent_of_channels_reflected": 26.4, "program's_estimate_of_the_k_sum's_error_in_the_conductance_percent": 1.1}}, "its_range_across_methods_as_percent_of_their_mean": 17.6, "resistivity_that_one_such_fault_across_a_line_every_10_nm_would_add_uOhm_cm": {"r²SCAN": 6.89, "PBEsol": 6.1, "LAK": 7.29}, "copper_by_the_same_methods": {"of": "the mean of six asymmetric high-angle grain boundaries", "specific_resistance_fOhm_m2": {"r²SCAN": 0.185, "PBEsol": 0.184, "LAK": 0.19}, "this_one's_over_that": {"r²SCAN": 3.7, "PBEsol": 3.3, "LAK": 3.8}}, "the_fault": {"about": "In r²SCAN, against the perfect crystal with as many atoms. An atom is disturbed if its dozen or so nearest neighbours lie, as a root mean square, over 0.23 Å from their places on either side, where one of the wrong element counts as missing.", "repeat's_area_A2": 14.5, "excess_volume_A3_per_A2": -0.13, "disturbed_atoms_per_nm2": 27.6, "thickness_of_their_layer_A": 2.6, "change_in_pairs_within_2.51_A_per_nm2": {"Si–Si": 6.9, "Si–Ni": 0.0, "Ni–Ni": 0.0}, "shortest_distances_A": {"Si–Si": {"here": 2.27, "in_the_bulk": 2.69}, "Si–Ni": {"here": 2.28, "in_the_bulk": 2.33}, "Ni–Ni": {"here": 2.62, "in_the_bulk": 3.81}}, "roomiest_hole's_distance_to_its_atoms_A": {"here": 2.33, "in_the_bulk": 2.33}}, "structure": {"repeat_in_the_plane_A": [[3.8085, 0.0, 0.0], [0.0, 3.8085, 0.0]], "lower_crystal": {"fills_the_heights_below_A": -0.673, "vectors_A": [[-3.8085, 0.0, 0.0], [0.0, -3.8085, 0.0], [1.9042, 1.9042, 2.693]], "atoms_A": [["Ni", 0.0, 0.0, 0.0], ["Si", 0.0, 1.904, 1.347], ["Si", 0.0, 5.713, 4.04]]}, "atoms_between_A": [["Ni", 0.0, 0.0, 0.0], ["Si", 1.905, -0.002, 1.347], ["Si", -0.001, 1.905, 1.347], ["Ni", 1.903, 1.902, 2.699], ["Si", 0.001, 1.905, 4.044], ["Si", 1.908, -0.001, 4.044], ["Ni", 0.004, 0.0, 5.404], ["Si", 0.009, 1.91, 6.737], ["Si", 1.913, 0.004, 6.737], ["Ni", 1.925, 1.92, 8.049], ["Si", 3.752, 1.545, 9.361], ["Si", 1.546, 3.748, 9.362], ["Ni", 1.925, 1.92, 10.674], ["Si", 0.009, 1.907, 11.986], ["Si", 1.914, 0.004, 11.986], ["Ni", 0.004, -0.003, 13.32], ["Si", 1.909, -0.005, 14.68], ["Si", 0.004, 1.902, 14.68], ["Ni", 1.907, 1.898, 16.025], ["Si", 0.003, 1.901, 17.375], ["Si", 1.911, 3.803, 17.375]], "upper_crystal": {"fills_the_heights_above_A": 18.048, "vectors_A": [[-3.8085, 0.0, 0.0], [0.0, -3.8085, 0.0], [1.9042, 1.9042, 2.693]], "atoms_A": [["Ni", 0.005, -3.813, 13.335], ["Si", 0.005, -1.909, 14.682], ["Si", 0.005, 1.9, 17.375]]}}, "run_times": ["r²SCAN relaxation of the bulk, in our DFT code (3 atoms): 10 s on 16 vCPUs (AMD EPYC).", "r²SCAN relaxation of the faulted cell, in our DFT code (39 atoms): 15 s on one H100.", "r²SCAN single points of the grains' perfect crystals, in our DFT code, 2 runs (3 atoms): 7 to 15 s each on one H200.", "r²SCAN single point of the bicrystal, in our DFT code (39 atoms): 28 s on one H100.", "PBEsol relaxation of the bulk, in our DFT code (3 atoms): 11 s on one H200.", "PBEsol single point of the bicrystal, in our DFT code (39 atoms): 17 s on one H200.", "PBEsol single points of the grains' perfect crystals, in our DFT code (3 atoms): 14 s on one H200.", "RPBE relaxation of the bulk, in our DFT code (3 atoms): 7 s on one H200.", "RPBE single point of the bicrystal, in our DFT code (39 atoms): 20 s on one H200.", "RPBE single points of the grains' perfect crystals, in our DFT code (3 atoms): 12 s on one H100.", "r²SCAN transmission in our DFT code (54 atoms): 179 s on one H200.", "PBEsol transmission in our DFT code (54 atoms): 126 s on one H100.", "LAK transmission in our DFT code (54 atoms): 213 s on one H200."]}